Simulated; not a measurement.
{"formula": "La4SnBi2Se", "space_group": "P2/m", "property": "plasma frequency and Fermi velocity", "method": {"name": "r²SCAN+rVV10", "program": "The DFT code and BoltzTraP2 26.3.1", "known_error": "In our tests on 28 metals, its plasma frequencies missed the measured ones by 13% in the median and were mostly too high, most of all in the magnets Fe and FeSn, at 1.7 and 2.6 times the measured."}, "notes": ["BoltzTraP2 interpolated the bands from 540 irreducible k-points. The sums over the Fermi surface are at 300 K, without spin–orbit coupling. The plasma frequency is Drude's, unscreened. All electrons are taken to have one mean free path λ, which isn't calculated. Correlations that make electrons heavier are left out."], "structure": {"cell": {"a": 7.929, "b": 4.59, "c": 7.963, "beta": 109.42}, "sites": [["La", "2m", 0.2528, 0, 0.759], ["La", "2n", 0.2497, 0.5, 0.2417], ["Sn", "1a", 0, 0, 0], ["Bi", "1f", 0, 0.5, 0.5], ["Bi", "1g", 0.5, 0, 0.5], ["Se", "1e", 0.5, 0.5, 0]], "relaxed_in": "r²SCAN+rVV10", "starting_structure": "a calculated one from the Alexandria database"}, "values": {"plasma_frequency_eV": 1.5, "rms_fermi_velocity_1e5_m_per_s": 4.85, "resistivity_times_mean_free_path_1e-16_ohm_m2": 111, "lowest_plasma_frequency_eV": 1.37, "highest_plasma_frequency_eV": 1.58, "resistivity_times_mean_free_path_along_best_axis_1e-16_ohm_m2": 101, "resistivity_times_mean_free_path_along_worst_axis_1e-16_ohm_m2": 129}, "ground_state": {"method": "r²SCAN+rVV10", "program": "dft", "energy_above_hull_meV_per_atom": 27, "magnetic_order": "none"}, "notes_on_the_results": {"notes": ["The plasma frequency is 1.58 eV at 4° from [10−1], 1.55 along b and 1.37 at 4° from [101], with a root mean square of 1.50. On their own k-mesh, these sums have 0.13 states per eV and atom at the Fermi level.", "The resistivity times λ is 101 × 10⁻¹⁶ Ω m² along b, 105 at 4° from [10−1] and 129 at 5° from [101], with a harmonic mean of 111."]}, "run_times": {"this_property": ["r²SCAN+rVV10 single point with band energies, 5 runs (8 atoms, 168 k-points): from 12 s (bands at 78 k-points) to 26 s (bands at 540 k-points) on 16 vCPUs (AMD EPYC), summing to 99 s.", "BoltzTraP2, band interpolation and Boltzmann transport, 3 runs (8 atoms, 5 bands): from 2 s (78 irreducible k-points) to 3 s (540 irreducible k-points) on 4 vCPUs (AMD EPYC), summing to 7 s.", "Together these used 27 vCPU-minutes."]}}